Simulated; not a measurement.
{"layers_of": "CO", "formula": "CO", "series": "Only the coverage changes.", "face": "NiSi(010)", "about": "Part of a network of reactions for the thermal atomic layer deposition of NiSi on itself. The slab was cut from the crystal at rev-vdW-DF2's lattice (a = 5.156, b = 3.364, c = 5.600 Å), and is 6.7 Å thick, with its lowest 40% of atoms held and Ni and Si outermost. In rev-vdW-DF2 its surface energy is 16% above that of the lowest face that was tried, (111), at chemical potentials midway between those of the film's equilibria with its two neighbouring solids. In rev-vdW-DF2's tests of this slab with Cl, CO and an adatom, a finer k-mesh than the energies' moved an energy of adsorption by up to 0.01 eV (0.9%), a wider cell (where the site was the same) by 0.05 eV (3.9%), and more held layers by 0.03 eV (2.3%), where the percentages are of those energies' mean size. Large adsorbates in the wide cell also shift the top atoms sideways, by up to 0.5 Å, which those tests don't cover. ", "method": "Plane-wave PAW DFT in our DFT code. rev-vdW-DF2 made the structures and vibrations, from starts that learned potentials proposed, and r²SCAN+rVV10, optB88-vdW and RPBE are single points on those structures. optB88-vdW is close kin to rev-vdW-DF2, so their agreement shows little. RPBE has no dispersion, so it binds large fragments too weakly, to the slab and to each other. A star marks what is adsorbed. Energies are electronic, with no zero-point energy unless they say so. PET-MAD ran with D3 dispersion. The slab is Ni40Si40, with its lowest 32 atoms held, in a cell of 1.16 nm² by 22.5 Å, with a dipole correction. Its k-mesh is 2×2 shifted for structures and 3×3 shifted for energies, which are extrapolated from a Gaussian smearing of 0.2 eV. Each energy had a search for lower electronic states. rev-vdW-DF2's also tested for a magnet, and the other methods have spin only where it found one. Each layer is the lowest that was found with every copy whole and touching the slab, and with no atom of the slab over about 1.8 Å from its site. It has to repeat with the cell, so an order that doesn't fit is missed. Copies may not come within bonding distance, of about 1.25 single bonds, except by metal, Si or B atoms, or as bare P. Nothing here tests a layer against breaking up, or against a compound of the film.", "known_errors": ["Against 9 binding energies of H, O and small molecules on Ru, Rh and Ir, derived from measurements, the mean absolute error was 0.33 eV (29% of the mean size) in rev-vdW-DF2, 0.49 (43%) in r²SCAN+rVV10, 0.33 (29%) in optB88-vdW and 0.29 (25%) in RPBE. In rev-vdW-DF2, all of them were too strong. RPBE's error is mostly that of NH₃ and two alkanes, which it binds too weakly or not at all. In rev-vdW-DF2, 7 differences between them of over 0.2 eV (0.61 on average) were 25% off, and 100% had the right sign. So rev-vdW-DF2 missed our pass mark (0.2 eV and 25%, with differences under 50% off and 85% right in sign). Trends between faces are barely tested. No measured case had a halogen, a precursor or a large ligand, or was on Mo or a compound.", "Against the 7 densest layers seen in vacuum on Ru and Rh, the mean absolute error was 0.10 of a layer (17% of the mean size) in rev-vdW-DF2, 0.14 (23%) in r²SCAN+rVV10, 0.10 (17%) in optB88-vdW and 0.08 (14%) in RPBE. Ours end where one more molecule binds by under 30 kT, partly at assumed temperatures, and Cl's and Br's were 56% and 31% too dense in rev-vdW-DF2, though slow sticking may limit the measured ones. Against 2 measured falls of binding with coverage on Ru, the mean absolute error was 0.18 eV (41% of the mean size) in rev-vdW-DF2, 0.15 (34%) in r²SCAN+rVV10, 0.18 (40%) in optB88-vdW and 0.07 (16%) in RPBE. So rev-vdW-DF2 met our pass mark (20% in the layers, and 0.2 eV and 50% in the falls). No measured case was of a large ligand, or on Mo or a compound.", "For 42 random fragments and faces, a search twice as long from another seed differed by 0.010 eV a copy on average over 216 counts (4% of their mean change with coverage), and 0.24 at worst, where no atom of the slab had moved by over 0.8 Å. Where one had, it was 0.037 eV a copy on average over 69 counts (11% of their mean change with coverage), and 0.23 at worst.", "In 54 random cases with no spin in the narrower cells, VASP's r²SCAN+rVV10 gave the changes in a copy's mean energy with coverage within 0.011 eV of this program's on average (2.4% of their mean size), and 0.05 eV at worst."], "search": "At each count the learned potential PET-MAD began 80 to 96 relaxations, of ordered and random arrangements and of changes to the lowest. Another learned potential also ranked the lowest, with short anneals. DFT relaxed up to 5 of each count, and a lower one may exist.", "reaction": "CO(g) → CO*", "how_to_read": "A further copy's energy is the mean for those added since the row before. Structures have z from the clean slab's highest atom. Only the last listed copy vibrates, with everything else still, and it needn't be a typical one.", "clean_face_in_rev-vdW-DF2": {"sides_Å": [[11.2, 0.0], [-5.6, 10.31]], "repeats_of_its_smallest_cell": 4, "work_function_eV": 5.01, "highest_atoms_Å": "Si 0.46 4.22 -1.63; Si 6.07 4.22 -1.63; Si 0.46 9.38 -1.63; Si 6.07 9.37 -1.63; Si 2.33 1.64 -1.63; Si 7.93 1.64 -1.63; Si 2.33 6.80 -1.62; Si -3.27 6.80 -1.63; Ni 4.52 2.54 -1.64; Ni -1.08 2.54 -1.64; Ni 4.52 7.70 -1.64; Ni -1.08 7.70 -1.64; Ni 3.88 5.13 -1.64; Ni -1.72 5.12 -1.64; Ni 3.88 10.28 -1.64; Ni -1.72 10.28 -1.65; Si 5.20 0.91 -0.01; Si -0.39 0.91 -0.01; Si 5.21 6.07 -0.01; Si -0.39 6.07 -0.01; Si 3.19 3.49 0.00; Si 8.79 3.49 0.00; Si 3.19 8.65 0.00; Si -2.41 8.65 0.00; Ni 1.06 2.65 -0.09; Ni 6.66 2.65 -0.09; Ni 1.06 7.81 -0.09; Ni 6.66 7.81 -0.09; Ni 1.74 0.07 -0.09; Ni 7.34 0.07 -0.09; Ni 1.74 5.23 -0.09; Ni 7.34 5.23 -0.09"}, "layers": [{"copies": 1, "per_nm²": 0.9, "each_further_copy_eV": {"rev-vdW-DF2": -1.24, "r²SCAN+rVV10": -1.35, "optB88-vdW": -1.2, "RPBE": -0.86, "range": "0.49 eV, 42% of their mean size (0.15 eV without RPBE)", "signs": "agree"}, "in_rev-vdW-DF2": {"copies_by_their_bonds": {"C to 1 Ni": 1}, "bonds_to_the_slab_Å": {"C–Ni": "1.80"}, "mean_bader_charge_e": -0.19, "work_function_eV": 5.08, "largest_move_of_a_slab_atom_Å": 0.27, "the_last_copy's_wavenumbers_cm-1": "47 59 352 377 390 2010", "structure_Å": "C 0.68 8.18 1.88; O 0.46 8.41 2.99"}}, {"copies": 4, "per_nm²": 3.5, "each_further_copy_eV": {"rev-vdW-DF2": -1.25, "r²SCAN+rVV10": -1.41, "optB88-vdW": -1.21, "RPBE": -0.76, "range": "0.65 eV, 56% of their mean size (0.20 eV without RPBE)", "signs": "agree"}, "mean_of_all_copies_eV": {"rev-vdW-DF2": -1.25, "r²SCAN+rVV10": -1.39, "optB88-vdW": -1.21, "RPBE": -0.79}, "in_rev-vdW-DF2": {"copies_by_their_bonds": {"C to 1 Ni": 3, "C to 2 Ni and 2 Si; O to 1 Si": 1}, "bonds_to_the_slab_Å": {"C–Ni": "1.79 to 2.10", "C–Si": "1.88 to 2.37", "O–Si": "1.72"}, "to_the_nearest_other_copy_Å": "3.11 to 3.58", "mean_bader_charge_e": -0.55, "work_function_eV": 5.28, "largest_move_of_a_slab_atom_Å": 0.79, "the_last_copy_is_bonded": "C to 1 Ni", "the_last_copy's_wavenumbers_cm-1": "60 61 363 380 390 2007", "structure_Å": "C 6.32 8.23 1.83; O 6.19 8.47 2.95; C 0.78 3.05 1.90; O 0.55 3.30 2.99; C 9.14 -0.47 0.45; O 9.99 0.27 1.22; C 0.63 8.27 1.81; O 0.41 8.57 2.90"}}, {"copies": 6, "per_nm²": 5.2, "each_further_copy_eV": {"rev-vdW-DF2": -1.11, "r²SCAN+rVV10": -1.23, "optB88-vdW": -1.09, "RPBE": -0.73, "range": "0.50 eV, 48% of their mean size (0.14 eV without RPBE)", "signs": "agree"}, "mean_of_all_copies_eV": {"rev-vdW-DF2": -1.2, "r²SCAN+rVV10": -1.34, "optB88-vdW": -1.17, "RPBE": -0.77}, "in_rev-vdW-DF2": {"copies_by_their_bonds": {"C to 1 Ni": 5, "C to 2 Ni and 2 Si; O to 1 Si": 1}, "bonds_to_the_slab_Å": {"C–Ni": "1.80 to 2.14", "C–Si": "1.86 to 2.35", "O–Si": "1.72"}, "to_the_nearest_other_copy_Å": "3.22 to 3.67", "mean_bader_charge_e": -0.43, "work_function_eV": 5.33, "largest_move_of_a_slab_atom_Å": 0.65, "the_last_copy_is_bonded": "C to 1 Ni", "the_last_copy's_wavenumbers_cm-1": "46 68 342 371 389 2009", "structure_Å": "C 9.12 -0.38 0.48; O 9.97 0.36 1.23; C 0.75 3.10 1.89; O 0.54 3.34 2.99; C 0.54 8.23 1.78; O 0.24 8.58 2.83; C -3.51 5.89 1.80; O -3.19 6.29 2.83; C 2.18 0.22 1.87; O 2.36 0.30 3.01; C 6.28 2.90 1.93; O 6.08 3.01 3.06"}}, {"copies": 8, "per_nm²": 6.9, "each_further_copy_eV": {"rev-vdW-DF2": -1.19, "r²SCAN+rVV10": -1.41, "optB88-vdW": -1.13, "RPBE": -0.56, "range": "0.85 eV, 79% of their mean size (0.28 eV without RPBE)", "signs": "agree"}, "mean_of_all_copies_eV": {"rev-vdW-DF2": -1.2, "r²SCAN+rVV10": -1.36, "optB88-vdW": -1.16, "RPBE": -0.72}, "in_rev-vdW-DF2": {"copies_by_their_bonds": {"C to 1 Ni": 4, "C to 2 Ni and 2 Si; O to 1 Si": 2, "C to 2 Si": 2}, "bonds_to_the_slab_Å": {"C–Ni": "1.80 to 2.33", "C–Si": "1.82 to 2.37", "O–Si": "1.73"}, "to_the_nearest_other_copy_Å": "3.14 to 3.34", "mean_bader_charge_e": -0.74, "work_function_eV": 5.87, "largest_move_of_a_slab_atom_Å": 0.35, "the_last_copy_is_bonded": "C to 2 Si", "the_last_copy's_wavenumbers_cm-1": "73 181 311 399 488 1680", "structure_Å": "C -2.13 4.93 0.67; O -1.20 5.66 1.30; C 3.47 4.93 0.67; O 4.40 5.66 1.30; C -1.40 10.02 1.34; O -1.61 10.21 2.50; C 6.25 2.95 1.83; O 6.05 3.18 2.93; C 0.96 8.06 1.94; O 0.89 8.14 3.08; C 0.66 2.94 1.83; O 0.46 3.17 2.94; C -4.63 8.05 1.94; O -4.70 8.13 3.08; C 4.20 10.02 1.34; O 4.00 10.20 2.51"}}, {"copies": 10, "per_nm²": 8.7, "each_further_copy_eV": {"rev-vdW-DF2": -1.05, "r²SCAN+rVV10": -1.03, "optB88-vdW": -1.08, "RPBE": -0.69, "range": "0.39 eV, 41% of their mean size (0.05 eV without RPBE)", "signs": "agree"}, "mean_of_all_copies_eV": {"rev-vdW-DF2": -1.17, "r²SCAN+rVV10": -1.29, "optB88-vdW": -1.15, "RPBE": -0.71}, "in_rev-vdW-DF2": {"copies_by_their_bonds": {"C to 1 Ni": 7, "C to 2 Si": 3}, "bonds_to_the_slab_Å": {"C–Ni": "1.80 to 1.82", "C–Si": "1.99 to 2.06"}, "to_the_nearest_other_copy_Å": "2.81 to 3.17", "mean_bader_charge_e": -0.41, "work_function_eV": 5.96, "largest_move_of_a_slab_atom_Å": 0.27, "the_last_copy_is_bonded": "C to 1 Ni", "the_last_copy's_wavenumbers_cm-1": "68 125 338 382 408 2009", "structure_Å": "C 4.24 7.55 1.29; O 4.51 7.79 2.43; C 3.99 2.00 1.38; O 3.85 1.94 2.56; C 0.79 2.63 1.93; O 0.74 2.57 3.07; C -1.22 4.74 1.36; O -1.17 4.78 2.55; C -3.82 10.06 1.94; O -3.83 9.84 3.07; C 7.54 6.14 1.65; O 7.63 6.62 2.69; C 2.16 5.37 1.90; O 2.32 5.47 3.04; C 0.53 8.08 1.83; O 0.25 8.26 2.93; C 7.89 0.41 1.85; O 8.21 0.63 2.93; C 6.46 3.24 1.83; O 6.39 3.51 2.95"}}, {"copies": 12, "per_nm²": 10.4, "each_further_copy_eV": {"rev-vdW-DF2": -0.49, "r²SCAN+rVV10": -0.75, "optB88-vdW": -0.44, "RPBE": 0.37, "range": "1.12 eV, 219% of their mean size (0.31 eV without RPBE)", "signs": "differ, but only by RPBE's"}, "mean_of_all_copies_eV": {"rev-vdW-DF2": -1.06, "r²SCAN+rVV10": -1.2, "optB88-vdW": -1.03, "RPBE": -0.53}, "in_rev-vdW-DF2": {"copies_by_their_bonds": {"C to 1 Ni": 6, "C to 2 Ni and 2 Si; O to 1 Si": 2, "C to 2 Si": 2, "C to 1 Si": 2}, "bonds_to_the_slab_Å": {"C–Ni": "1.80 to 2.15", "C–Si": "1.84 to 2.28", "O–Si": "1.72"}, "to_the_nearest_other_copy_Å": "2.87 to 3.07", "mean_bader_charge_e": -0.61, "work_function_eV": 5.8, "largest_move_of_a_slab_atom_Å": 0.53, "the_last_copy_is_bonded": "C to 1 Si", "the_last_copy's_wavenumbers_cm-1": "72 127 259 317 326 1969", "structure_Å": "C 6.41 3.38 1.71; O 6.39 3.77 2.79; C 0.81 3.38 1.71; O 0.79 3.77 2.79; C 6.79 7.46 1.93; O 6.91 7.22 3.05; C 1.19 7.46 1.93; O 1.31 7.22 3.05; C 7.22 0.24 1.98; O 7.05 0.28 3.11; C 1.62 0.24 1.98; O 1.45 0.28 3.11; C 3.52 4.88 0.43; O 4.38 5.62 1.18; C -2.08 4.88 0.43; O -1.23 5.62 1.18; C 9.70 1.69 1.53; O 9.74 1.60 2.72; C 4.10 1.69 1.53; O 4.14 1.60 2.72; C -1.54 8.82 1.64; O -1.35 8.85 2.78; C 4.06 8.82 1.64; O 4.25 8.85 2.78"}}, {"copies": 14, "per_nm²": 12.1, "each_further_copy_eV": {"rev-vdW-DF2": -0.23, "r²SCAN+rVV10": -0.24, "optB88-vdW": -0.26, "RPBE": 0.42, "range": "0.68 eV, 237% of their mean size (0.03 eV without RPBE)", "signs": "differ, but only by RPBE's"}, "mean_of_all_copies_eV": {"rev-vdW-DF2": -0.94, "r²SCAN+rVV10": -1.06, "optB88-vdW": -0.92, "RPBE": -0.4}, "in_rev-vdW-DF2": {"copies_by_their_bonds": {"C to 1 Ni": 8, "C to 2 Si": 4, "C to 1 Si": 2}, "bonds_to_the_slab_Å": {"C–Ni": "1.80 to 1.81", "C–Si": "1.87 to 2.13"}, "to_the_nearest_other_copy_Å": "2.66 to 2.84", "mean_bader_charge_e": -0.41, "work_function_eV": 6.0, "largest_move_of_a_slab_atom_Å": 0.29, "the_last_copy_is_bonded": "C to 1 Si", "the_last_copy's_wavenumbers_cm-1": "97 187 302 347 349 1972", "structure_Å": "C 4.04 7.09 1.42; O 4.00 7.07 2.60; C -1.56 7.09 1.42; O -1.60 7.07 2.60; C 9.07 3.22 1.68; O 9.07 3.07 2.82; C 2.01 0.41 1.76; O 2.02 0.54 2.91; C 6.20 2.79 1.83; O 6.12 2.84 2.97; C -1.06 9.99 1.34; O -0.98 10.03 2.53; C 4.54 9.99 1.34; O 4.62 10.02 2.53; C 7.32 5.39 1.95; O 7.25 5.41 3.10; C 6.66 8.09 1.89; O 6.74 8.17 3.03; C 7.61 0.41 1.76; O 7.62 0.53 2.91; C 0.60 2.79 1.83; O 0.52 2.84 2.97; C 1.72 5.39 1.95; O 1.65 5.41 3.10; C 1.05 8.09 1.89; O 1.14 8.17 3.03; C 3.47 3.22 1.68; O 3.47 3.07 2.82"}}, {"copies": 16, "per_nm²": 13.9, "each_further_copy_eV": {"rev-vdW-DF2": 0.03, "r²SCAN+rVV10": 0.04, "optB88-vdW": 0.1, "RPBE": 0.97, "range": "0.94 eV, 330% of their mean size (0.07 eV without RPBE)", "signs": "too near zero to tell"}, "mean_of_all_copies_eV": {"rev-vdW-DF2": -0.82, "r²SCAN+rVV10": -0.93, "optB88-vdW": -0.79, "RPBE": -0.22}, "in_rev-vdW-DF2": {"copies_by_their_bonds": {"C to 1 Ni": 8, "C to 2 Si": 8}, "bonds_to_the_slab_Å": {"C–Ni": "1.81", "C–Si": "2.01 to 2.18"}, "to_the_nearest_other_copy_Å": "2.70 to 2.77", "mean_bader_charge_e": -0.43, "work_function_eV": 6.37, "largest_move_of_a_slab_atom_Å": 0.18, "the_last_copy_is_bonded": "C to 1 Ni", "the_last_copy's_wavenumbers_cm-1": "160 194 355 410 417 2034", "structure_Å": "C 0.90 2.61 1.86; O 0.90 2.56 3.01; C 4.61 4.67 1.38; O 4.64 4.66 2.55; C 3.80 7.25 1.38; O 3.78 7.23 2.55; C -0.99 4.67 1.38; O -0.96 4.65 2.55; C 3.80 2.09 1.38; O 3.78 2.08 2.55; C -1.80 7.25 1.38; O -1.82 7.23 2.55; C 9.40 2.09 1.38; O 9.38 2.08 2.55; C 1.91 10.35 1.86; O 1.92 10.29 3.00; C 6.50 2.61 1.86; O 6.50 2.56 3.01; C 4.61 9.82 1.38; O 4.64 9.81 2.55; C -0.99 9.82 1.38; O -0.96 9.81 2.55; C 7.51 5.19 1.86; O 7.52 5.13 3.00; C 6.50 7.77 1.86; O 6.50 7.71 3.01; C -3.69 10.35 1.86; O -3.69 10.29 3.00; C 0.90 7.77 1.86; O 0.90 7.71 3.01; C 1.91 5.19 1.86; O 1.92 5.13 3.00"}}], "denser_layers": "With 17 copies DFT's relaxations left no such layer: two copies came within bonding distance (1 start); one of the slab's atoms left its site (1 start). So the last row is where the search ended, and a real layer may saturate before or after it.", "whether_the_methods_agree_on_further_copies": {"margin_eV": 0.05, "on_each_member's_sign": {"agree": 5, "disagree": 2, "too_close_to_tell": 1}, "on_each_pair's_order": {"agree": 20, "disagree": 4, "too_close_to_tell": 4}}, "run_times": ["a search for a fragment's layers with the learned potential PET-MAD (120 atoms): 4,515 s on 16 vCPUs (AMD EPYC).", "anneals by molecular dynamics, and relaxations with a learned potential, and not DFT, 10 runs (82 to 116 atoms): 80 to 172 s each on one shared H100.", "relaxations with a learned potential, and not DFT, 10 runs (82 to 116 atoms): 1 to 4 s each on one shared H100.", "rev-vdW-DF2 relaxation of a slab in our DFT code, 36 runs (80 to 116 atoms): 40 to 843 s each on 16 vCPUs (AMD EPYC, Intel Xeon).", "rev-vdW-DF2 single point on a slab in our DFT code, with a search for lower electronic states, 10 runs (80 to 112 atoms): 25 to 730 s each on 16 vCPUs (AMD EPYC, Intel Xeon).", "r²SCAN+rVV10 single point on a slab in our DFT code, with a search for lower electronic states, 9 runs (80 to 112 atoms): 120 to 693 s each on 16 vCPUs (AMD EPYC, Intel Xeon).", "optB88-vdW single point on a slab in our DFT code, with a search for lower electronic states, 9 runs (80 to 112 atoms): 45 to 165 s each on 16 vCPUs (AMD EPYC, Intel Xeon).", "RPBE single point on a slab in our DFT code, with a search for lower electronic states, 9 runs (80 to 112 atoms): 28 to 255 s each on 16 vCPUs (AMD EPYC, Intel Xeon).", "rev-vdW-DF2 force constants of an adsorbate by finite differences in our DFT code, 8 runs (82 to 112 atoms): 151 to 1,289 s each on 16 vCPUs (AMD EPYC, Intel Xeon)."]}